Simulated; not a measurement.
{"formula": "TlBaMnCl5", "space_group": "C2/c", "property": "relaxed structure and formation energy", "method": {"name": "r²SCAN+U+rVV10 (U = 1.7 eV on Mn)", "program": "our DFT code", "known_error": "On oxides and halides with a U in our tests, it missed measured formation enthalpies by 0.03 eV per atom and volumes by 2% on average. Its competing phases and elements may have used any of our builds. Put on one zero, their energies agreed within 0.13 meV per atom in nine of ten, but about one magnetic run in fifty ended in another state."}, "notes": ["A learned potential took the relaxation's first steps, and DFT finished it. No distortion of lower symmetry was looked for, except any that an order of spins or orbitals brings, so the crystal may be unstable against one.", "The values with spin–orbit coupling rest on a further run, with no atom moved and the spins started along c. All the others leave it out. In our tests on six compounds, our DFT code and VASP differed by 0.01 eV per atom on average in the coupling's effect on the formation energy.", "The hull is built from a list of measured and predicted phases of these elements, in the same method. Most of those were relaxed by a learned potential and then loosely by DFT, which in a few left the potential's cell as it was.", "The energies of the metals with a U, and of O₂, F₂ and Cl₂, each have a shift that is fitted to measured formation enthalpies.", "A label such as Cl1 counts that element's sites, in the structure's order.", "The formation energy is relative to hcp Tl, bcc Ba, Mn's fitted energy and Cl₂'s fitted energy.", "Our list of phases has no other structure of this formula, so none was compared.", "In our tests on five chlorides and bromides, the gap in r²SCAN with a U was up to 1.5 eV too narrow.", "With spin–orbit coupling a gap in r²SCAN+U+rVV10 is usually too narrow, so it needn't be nearer the real one than the gap without.", "r²SCAN+U+rVV10 can choose the wrong magnetic order, or give one to a crystal that really has none."], "caution": "Some of these results are doubtful; see the notes after them.", "structure": {"cell": {"a": 8.999, "b": 12.685, "c": 9.956, "beta": 109.08}, "sites": [["Tl", "4e", 0, 0.3605, 0.25], ["Ba", "4a", 0, 0, 0], ["Mn", "4e", 0, 0.6808, 0.25], ["Cl", "4e", 0, 0.1244, 0.25], ["Cl", "8f", 0.1435, 0.2052, 0.6486], ["Cl", "8f", 0.1559, 0.4243, 0.9429]], "relaxed_in": "r²SCAN+U+rVV10 (U = 1.7 eV on Mn)", "before_relaxation": {"source": "a calculated one from the Alexandria database", "space_group": "C2/c", "cell": {"a": 9.36, "b": 12.714, "c": 10.72, "beta": 111.84}, "sites": [["Tl", "4e", 0, 0.3485, 0.25], ["Ba", "4a", 0, 0, 0], ["Mn", "4e", 0, 0.6812, 0.25], ["Cl", "4e", 0, 0.1089, 0.25], ["Cl", "8f", 0.1336, 0.2074, 0.6532], ["Cl", "8f", 0.1557, 0.4313, 0.9231]]}}, "values": {"formation_energy_eV_per_atom": -1.895, "energy_above_hull_meV_per_atom": 138, "band_gap_eV": 4.64, "gap_is_direct": false, "least_direct_gap_eV": 4.67, "density_g_per_cm3": 3.55, "volume_Å3_per_atom": 33.56, "magnetic_order": "antiferromagnetic", "kind_of_order_is_decided_in_this_method": false, "net_moment_μB_per_formula_unit": 0.0, "formation_energy_with_spin_orbit_eV_per_atom": -1.871, "band_gap_with_spin_orbit_eV": 4.31, "dimensions_of_bonding": 3, "is_polar": false, "nearest_neighbours_Å": {"Mn–Cl": 2.37, "Ba–Cl": 2.95, "Tl–Cl": 2.99}, "neighbours": {"Tl": "5 Cl (1 at 2.99, 2 at 3.14 and 2 at 3.37 Å) [2 more Cl at 3.84 Å]", "Ba": "6 Cl (2 at 2.95, 2 at 3.06 and 2 at 3.11 Å) [BaCl₆ octahedron, angles 81 to 99°]", "Mn": "4 Cl (2 at 2.37 and 2 at 2.38 Å) [MnCl₄ tetrahedron, angles 105 to 115°]", "Cl1": "2 Ba at 2.95 Å and 1 Tl at 2.99 Å", "Cl2": "1 Mn at 2.37 Å, 1 Ba at 3.06 Å and 1 Tl at 3.14 Å", "Cl3": "1 Mn at 2.38 Å, 1 Ba at 3.11 Å and 1 Tl at 3.37 Å"}, "lowest_mixture_of_other_formulas": [{"formula": "TlMnCl3", "space_group": "Pnma", "share_of_atoms": 0.625, "formation_energy_eV_per_atom": -1.48, "structure_is_from": "the Materials Project"}, {"formula": "BaCl2", "space_group": "Pnma", "share_of_atoms": 0.375, "formation_energy_eV_per_atom": -2.955, "structure_is_from": "the Materials Project"}], "energy_above_that_mixture_meV_per_atom": 138}, "notes_on_the_results": {"notes": ["The lowest orders that were compared lie within 1 meV per magnetic atom of each other, so in this method the crystal would order only below about 10 K, if at all, unless other pairs of spins couple more strongly.", "Through its 5 Cl, Tl shares edges with 2 Ba and 1 Mn, and corners with 2 Ba and 2 Mn. Through its 6 Cl, Ba shares edges with 2 Tl, and corners with 2 Tl, 2 Ba (Ba–Cl–Ba 115°) and 4 Mn. Through its 4 Cl, Mn shares an edge with 1 Tl, and corners with 2 Tl and 4 Ba.", "The magnetic order is undecided, since the lowest states are too close to rank with confidence.", "The gap depends on the order: in r²SCAN+U+rVV10 and on the same k-points, another state, with a net moment of 5.0 μB per formula unit, has a gap that is 0.06 eV narrower.", "Occupations of the d shells' natural orbitals, out of 1 for each spin, with U = 1.7 eV on Mn: Mn, majority 1.00 × 2, 0.99 × 3 and minority 0.08, 0.07 × 2, 0.04, 0.03.", "The band gap is indirect, from a point near k = (0.54, 0, 0.17) to a point near k = (0.32, 0, −0.37). At their nearest, the two edges' k-points lie 0.29 Å⁻¹ apart. The least direct gap lies at the zone-boundary point k = (0.5, 0.5, −0.5). Here k is in the reciprocal axes of the conventional cell."]}, "run_times": {"relaxation_and_ground_state": ["The learned potential PET-OMat, first guess at the structure, which DFT may not use (16 atoms): 9 s on 4 vCPUs (AMD EPYC).", "Our DFT code, r²SCAN+U+rVV10 single point, 15 runs (spin-polarised): from 12 s (16 atoms, 48 k-points, light settings) to 28 s (32 atoms, 24 k-points, light settings) on 16 vCPUs (Intel Xeon), summing to 4.7 min.", "Our DFT code, r²SCAN+U+rVV10 single point, 5 runs (16 atoms, spin-polarised, light settings): from 33 s to 42 s (both of those: 16 k-points) on 4 vCPUs (Intel Xeon), summing to 3.0 min.", "Our DFT code, r²SCAN+U+rVV10 relaxation, 4 runs (16 atoms, spin-polarised): from 11 s (18 k-points, 2 steps) to 64 s (84 k-points, 2 steps) on 16 vCPUs (Intel Xeon), summing to 2.2 min.", "Our DFT code, r²SCAN+U+rVV10 single point with band energies, 4 runs (16 atoms, spin-polarised): from 31 s (16 k-points, bands at 13 k-points) to 57 s (84 k-points, bands at 57 k-points) on 16 vCPUs (Intel Xeon), summing to 3.1 min.", "Our DFT code, r²SCAN+U+rVV10+SOC single point with band energies, 2 runs (16 atoms, 16 k-points): 55 s (with a search for the band edges over many further k-points) and 85 s (bands at 13 k-points) on 16 vCPUs.", "Together these used 3.5 vCPU-hours."]}}